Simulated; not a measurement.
{"formula": "Sr2GaSbTe5", "space_group": "Cmc2_1", "property": "band gap under pressure", "method": {"name": "r²SCAN+rVV10, from cells of slightly less and more volume with the shape and atoms relaxed, at 0 K", "program": "dft", "known_error": "In our tests of r²SCAN on nine mostly stiff crystals without moments, the gap's dE/d ln V was on average 1.0 eV from the measured one and its dE/dP 7 meV per GPa, though a soft crystal's error per GPa can be many times that."}, "notes": ["The slopes leave out spin–orbit coupling, which can change them.", "The remaining notes are on the crystal's structure and ground state.", "Without spin–orbit coupling, a narrow gap in r²SCAN+rVV10 of a compound of Sb, Te, Hg or Tl can be too wide as well as too narrow."], "caution": "Some of these results are doubtful; see the notes after them.", "values": {"gap_slope_with_pressure_meV_per_GPa": -8.1, "gap_slope_with_log_volume_eV": 0.29, "least_direct_gap_slope_with_log_volume_eV": 0.12, "hydrostatic_bulk_modulus_GPa": 36.4}, "structure": {"cell": {"a": 4.377, "b": 19.837, "c": 13.618}, "sites": [["Sr", "4a", 0, 0.1121, 0], ["Sr", "4a", 0, 0.1256, 0.3669], ["Ga", "4a", 0, 0.4371, 0.2471], ["Sb", "4a", 0, 0.211, 0.6586], ["Te", "4a", 0, 0.0448, 0.6359], ["Te", "4a", 0, 0.2824, 0.0071], ["Te", "4a", 0, 0.3122, 0.3202], ["Te", "4a", 0, 0.3556, 0.6813], ["Te", "4a", 0, 0.4971, 0.911]], "relaxed_in": "r²SCAN+rVV10", "starting_structure": "a calculated one from the Alexandria database"}, "ground_state": {"method": "r²SCAN+rVV10", "program": "dft", "energy_above_hull_meV_per_atom": 15, "band_gap_eV": 0.6, "band_gap_with_spin_orbit_eV": 0.56, "magnetic_order": "none"}, "notes_on_the_results": {"notes": ["With 2% less and more volume (steps of 0.02 in ln V), and the shape and atoms relaxed, the pressure changes by +0.76 and −0.69 GPa, which is a bulk modulus of 36.4 GPa. Each 1% of volume changes a by 0.23%, b by 0.42% and c by 0.36%.", "The r²SCAN+rVV10 gap changes by −5 meV when squeezed and by +7 meV when stretched, so dE/d ln V is 0.29 eV and dE/dP is −8.1 meV per GPa.", "The least direct gap changes by −1 meV when squeezed and by +4 meV when stretched, so its dE/d ln V is 0.12 eV and its dE/dP is −3.4 meV per GPa. The two sides differ, so that slope is rough.", "A slope of under 1 eV in the volume is within the method's error, so even its sign is unsure."]}, "run_times": {"this_property": ["r²SCAN+rVV10 relaxation in a fixed cell, 6 runs (18 atoms, 80 k-points): from 33 s (5 steps) to 1.8 min (6 steps) on 16 vCPUs, summing to 6.7 min.", "r²SCAN+rVV10 single point with band energies, 3 runs (18 atoms, 80 k-points, bands at 22 k-points): 14 to 32 s each on 16 vCPUs, summing to 60 s.", "Together these used 2.1 vCPU-hours."]}}